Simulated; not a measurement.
{"property": "capture of carriers at a defect's level", "host": "4H-SiC", "formula": "SiC", "space_group": "P6_3mc", "defect": "vanadium (V, which isn't a vacancy) on a site of Si next to an interstitial F", "symbol": "V_Si–F_i", "level": "(0/-1)", "lies_on": "the hexagonal site of Si", "series": ["Capture at the levels of V_Si–F_i in 4H-SiC", "Capture at the (0/-1) level of V_Si in 4H-SiC, alone and with a neighbouring defect", "Capture at the (0/-1) level of F_i in 4H-SiC, alone and with a neighbouring defect"], "method": "Every value is calculated by DFT, and not measured, in our plane-wave PAW DFT code. Each is under its method's name: the screened hybrid HSE06; DD-r²SCAN, which is r²SCAN with a share of 1/ε∞ = 0.151 of unscreened exact exchange; the middle-range hybrid HISS; or plain r²SCAN, whose gap is too narrow. The cell has 160 sites, on r²SCAN's lattice, with a shifted 2×2×2 k-mesh and smooth cutoffs centred on 510 eV (HSE06 and HISS) and 570 eV (DD-r²SCAN and r²SCAN). Each charge's start came from a search of many sites, shapes and spins in r²SCAN and HSE06, on an earlier build. HSE06 relaxed those starts. To find two states that a downhill path joins, one charge's structure is then given the other charge and relaxed. Each method relaxed both states at those spins, and followed each along the line through the minima, with closed shells kept unpolarised. Lower electronic states were searched for at both minima's structures, and not at the other points. The points take a looser SCF tolerance than the default, which moved a test's energy by under 0.2 meV. Where the carrier leaves its orbital on the defect, the difference of the two curves is extended as a straight line. Levels have Kumagai and Oba's correction (Phys. Rev. B 89, 195205), and count from that method's own band edges. The ions beyond the cell are added, as a second vibration that a point charge displaces, to the relaxation energies, Huang–Rhys factors, light, barriers and cross-sections. Cross-sections follow Alkauskas, Yan and Van de Walle (Phys. Rev. B 90, 075202), on each method's anharmonic curves. All take HSE06's electron–phonon coupling with the bands within 26 meV of the edge, uncorrected for the cell's charge, and a point charge's Sommerfeld factor at HSE06's harmonic mean mass. That analysis is by our own code. There is no spin–orbit coupling, dispersion term, vibrational entropy or narrowing of the gap by vibrations.", "lab_check": {"result": "This kind missed most of the marks that were set before it was compared with measurements. Only its levels passed. The figures are HSE06's, mostly for Si, Ge and GaN, and no gate oxide or silicon nitride was checked.", "levels": "Passed in HSE06 and DD-r²SCAN, and missed in the other two. 55 of 57 were found, and missed by 0.13 eV on average (10% of the gap), and by up to 0.67. DD-r²SCAN's missed by 0.13, HISS's by 0.18 and r²SCAN's by 0.28. Differences within a host missed by 0.14 eV, which is 90% of their mean size, though those over 0.2 eV had the right sign in 93% of pairs. The only three in oxides (Ga₂O₃ and ZnO) were all about 0.4 eV too shallow (34 to 71% of their depth). HSE06's gaps of GaN and AlN are 8% too narrow, and the other hybrids' 5 to 16% too wide. Oxides' gaps may be further off.", "relaxation_energies": "Missed. 20 were too large by 0.17 eV on average (53% of the measured mean), as an offset and not a factor, and the other hybrids' were larger still. In GaN about 0.07 eV of that comes from how the measured ones are defined. Changes within a host were good to 28%, and those over 0.1 eV had the right sign in 96% of pairs. Ten phonon energies were 37% too low, largely as they leave out the ions beyond the cell.", "light": "Missed. All 16 energies were too low, by 0.45 eV on average (17%; DD-r²SCAN's missed by 12% and HISS's by 11%) and by up to 1.3 in ZnO, though changes over 0.2 eV within a host all had the right sign. Ten widths in GaN were within 11% on average, but their order was unreliable.", "cross_sections": "Missed badly. 30 of 44 got a value. The 16 that release under three times their relaxation energy were off by a median factor of 10, and by up to 10⁵. The other 14 were off by a median factor of about 6,000, and by up to 10¹⁰ or more, nearly all too low, as were all 7 at attractive centres.", "barriers": "Missed. The cross-sections' own had a value for only 11, which missed by 0.02 eV on average, or as much as their size. Of the 16 classical barriers on the curves, 8 were under 0.1 eV, and the rest were 0.12 to 2.3 eV. So a high barrier or a small cross-section here doesn't show that the real capture is slow."}, "known_error": "A random sample, of 69 levels of 25 defects, was repeated in HSE06 in a cell about twice as large, at one k-point. In gaps over 2 eV the levels moved by 0.3% of the gap on average, the relaxation energies by 1.5% of their mean and the barriers by 5% of theirs. In narrower gaps those were 1.3%, 7% and 27%, the last mostly in a few cases. Cross-sections typically moved under twofold, but at worst by over 10⁵ (in Ge). By the later, fuller set of those repeats, about one in nine distances between the minima, and one in seven Huang–Rhys factors, moved by 10% or more. Searching 26 crossings in all coordinates changed their barriers by about 20% of their mean, and lowered 5 by over 0.1 eV. In a small cell, VASP's HSE06 repeated 172 sums of the two relaxation energies to 0.3% of their mean in the wider gaps, and to 0.5% in the narrower. In one more it ended in another electronic state, and was 55% higher. A barrier that rests on an extended curve is rough. Searching 61 defects again, with three times the random moves, found a lower state at 7 of their 183 stable charges (4%).", "definitions": "Q is the mass-weighted distance along the straight line from the higher charge's minimum (x = 0) to the lower's (x = 1). A charge's relaxation energy is its energy at the other's structure above its own minimum. Its phonon energy is from the cell's curvature along Q about that minimum, and its Huang–Rhys factor counts the phonons in its relaxation. A barrier on the curves is the least classical energy at which the two states meet, with the carrier at its band's edge. Tunnelling or a crossing off the line can make a real activation energy far lower, and a repulsive centre's field adds to it. Marcus's is (released − λ)²/4λ, for the mean relaxation energy λ, where the two are within twofold. A capture is inverted if it releases more than the final charge's relaxation energy. Light's energies are vertical ones, between the level and that band's edge. They're given where they lie in the gap and both charges keep the carrier on the defect, and don't show that it glows. A width is at half height, for a Gaussian. It takes one vibration along the line for all those in the cell, and so is narrower than they would give wherever soft and stiff ones both take part. A cross-section is for direct capture by many phonons alone, into one final structure, and is the coefficient over √(3kT/m), with the density-of-states mass. It leaves out capture through excited or hydrogen-like states, other vibrations, Auger capture and light, so a real one can be far larger. The carrier is taken to be in its band, though many oxides trap holes by themselves. A host's atom between the sites, with an empty site beside it, has sometimes just swung aside by about 1 Å, with its bonds whole. A small v is a vacancy.", "band_gap_eV": {"HSE06": 3.14, "DD-r²SCAN": 3.5, "HISS": 3.68, "r²SCAN": 2.61}, "level_above_valence_band_eV": {"HSE06": 1.35, "DD-r²SCAN": 1.49, "HISS": 1.31, "r²SCAN": 1.27}, "distance_between_the_minima_u½Å": {"HSE06": 0.58, "DD-r²SCAN": 0.58, "HISS": 0.6, "r²SCAN": 0.55}, "longest_move_of_an_atom_Å": {"HSE06": 0.06, "DD-r²SCAN": 0.06, "HISS": 0.06, "r²SCAN": 0.06}, "part_of_each_relaxation_energy_from_ions_beyond_the_cell_eV": 0.09, "states": [{"charge": 0, "net_spin_μB": 0, "structure_in_HSE06": "One F lies between the sites, with 2 Si at 1.88 to 1.89 Å, 1 V at 1.89 Å and 6 C at 2.26 to 2.30 Å. One V lies on a 4-fold site of Si, with 1 F at 1.89 Å and 4 C at 1.93 to 1.98 Å. Those two atoms are 1.89 Å apart.", "relaxation_energy_eV": {"HSE06": 0.32, "DD-r²SCAN": 0.33, "HISS": 0.35, "r²SCAN": 0.29}, "phonon_energy_meV": {"HSE06": 77, "DD-r²SCAN": 77, "HISS": 78, "r²SCAN": 75}, "Huang_Rhys_factor": {"HSE06": 3.8, "DD-r²SCAN": 3.8, "HISS": 4.1, "r²SCAN": 3.4}}, {"charge": -1, "net_spin_μB": 1, "structure_in_HSE06": "One F lies between the sites, with 1 V at 1.88 Å, 2 Si at 1.88 Å and 6 C at 2.27 to 2.32 Å. One V lies on a 4-fold site of Si, with 1 F at 1.88 Å and 4 C at 1.99 to 2.02 Å. Those two atoms are 1.88 Å apart.", "relaxation_energy_eV": {"HSE06": 0.33, "DD-r²SCAN": 0.34, "HISS": 0.36, "r²SCAN": 0.3}, "phonon_energy_meV": {"HSE06": 77, "DD-r²SCAN": 77, "HISS": 79, "r²SCAN": 76}, "Huang_Rhys_factor": {"HSE06": 3.9, "DD-r²SCAN": 3.9, "HISS": 4.2, "r²SCAN": 3.5}}], "electron_capture": {"reaction": "V_Si–F_i(0) + e⁻ → V_Si–F_i(-1)", "centre": "neutral", "energy_released_eV": {"HSE06": 1.79, "DD-r²SCAN": 2.02, "HISS": 2.37, "r²SCAN": 1.34}, "barrier_rests_on_an_extended_curve_in": "HISS", "barrier_on_the_curves_eV": {"HISS": "over 2.5"}, "Marcus's_barrier_eV": {"HSE06": 1.63, "DD-r²SCAN": 2.14, "HISS": "over 2.5", "r²SCAN": 0.92}, "emitted_light_eV": {"HSE06": 1.46, "DD-r²SCAN": 1.68, "HISS": 2.01, "r²SCAN": 1.04}, "its_width_at_0_K_eV": {"HSE06": 0.41, "DD-r²SCAN": 0.41, "HISS": 0.43, "r²SCAN": 0.39}, "absorbed_light_that_frees_the_carrier_eV": {"HSE06": 2.11, "DD-r²SCAN": 2.34, "HISS": 2.72, "r²SCAN": 1.63}, "doubts_on_the_cross_section": "In HSE06 the capture releases over three times its relaxation energy, where one vibration gives far too little, and other routes usually take over. With the coupling at V_Si–F_i(0) instead, HSE06 gives 7.3e-23 cm².", "direct_multiphonon_cross_section_at_300_K_cm²": {"HSE06": 3e-24, "DD-r²SCAN": "under 1e-24", "HISS": "under 1e-24", "r²SCAN": 9.7e-22}, "in_HSE06": {"coupling_eV_per_u½Å": 0.0039, "coupling_taken_at": "V_Si–F_i(-1)", "Sommerfeld_factor_at_300_K": 1.0, "coefficient_at_300_K_cm³_per_s": 6e-17, "cross_section_cm²": {"150 K": 2.7e-24, "450 K": 6.2e-24}, "its_activation_energy_near_300_K_eV": 0.03}}, "hole_capture": {"reaction": "V_Si–F_i(-1) + h⁺ → V_Si–F_i(0)", "centre": "attractive", "energy_released_eV": {"HSE06": 1.35, "DD-r²SCAN": 1.49, "HISS": 1.31, "r²SCAN": 1.27}, "Marcus's_barrier_eV": {"HSE06": 0.79, "DD-r²SCAN": 1.01, "HISS": 0.64, "r²SCAN": 0.8}, "emitted_light_eV": {"HSE06": 1.03, "DD-r²SCAN": 1.16, "HISS": 0.96, "r²SCAN": 0.98}, "its_width_at_0_K_eV": {"HSE06": 0.39, "DD-r²SCAN": 0.4, "HISS": 0.41, "r²SCAN": 0.38}, "absorbed_light_that_frees_the_carrier_eV": {"HSE06": 1.68, "DD-r²SCAN": 1.82, "HISS": 1.67, "r²SCAN": 1.57}, "doubts_on_the_cross_section": "In HSE06 the capture releases over three times its relaxation energy, where one vibration gives far too little, and other routes usually take over. An attractive centre often captures much faster through its hydrogen-like states.", "direct_multiphonon_cross_section_at_300_K_cm²": {"HSE06": 6.9e-19, "DD-r²SCAN": 8.9e-20, "HISS": 2.8e-18, "r²SCAN": 8.5e-19}, "its_range_among_the_hybrids_in_decades": 1.5, "in_HSE06": {"coupling_eV_per_u½Å": 0.018, "coupling_taken_at": "V_Si–F_i(0)", "Sommerfeld_factor_at_300_K": 13.0, "coefficient_at_300_K_cm³_per_s": 6.3e-12, "cross_section_cm²": {"150 K": 1e-18, "450 K": 8.3e-19}, "its_activation_energy_near_300_K_eV": 0.0}}, "agreement_between_methods": {"the_level_lies": {"in the gap's lower half": "HSE06, DD-r²SCAN, HISS and r²SCAN"}, "the_lower_barrier_on_the_curves_is": {"the hole's": "HSE06, DD-r²SCAN and HISS", "neither, within 0.05 eV or both too high": "r²SCAN"}, "the_electron's_capture_is": {"inverted": "HSE06, DD-r²SCAN, HISS and r²SCAN"}, "the_hole's_capture_is": {"inverted": "HSE06, DD-r²SCAN, HISS and r²SCAN"}, "range_of_λ_among_the_hybrids_as_percent_of_its_mean": 8}, "atoms_in_HSE06": {"orbital_that_takes_the_carrier": "By Löwdin's projections at x = 0.5 and one k-point, which can make like atoms differ, it has 82% on V1 (mostly d), and 1% on the half of the atoms that is furthest from the defect.", "bonds_and_near_distances_that_change_most_Å_from_0_to_-1": ["C2–V1 1.962 → 2.022", "C1–V1 1.934 → 1.993", "C3–V1 1.979 → 2.020", "C4–V1 1.981 → 2.020", "Si4–C2 1.936 → 1.898", "Si3–C2 1.934 → 1.896"], "columns": "atom | place at x = 0, in Å from the defect's middle | move to x = 1, in Å | moments at x = 0 and 1, in μB | Bader charges likewise", "nearest_atoms": ["V1 | 0.00 -0.89 -0.32 | 0.00 0.00 -0.01 | 0.00 0.97 | 1.79 1.72", "F1 | 0.00 0.89 0.32 | 0.00 -0.01 -0.01 | 0.00 0.01 | -0.91 -0.91", "Si1 | -1.53 1.79 -0.31 | 0.00 -0.01 -0.01 | 0.00 0.01 | 2.88 2.88", "Si2 | 1.53 1.79 -0.31 | 0.00 -0.01 0.00 | 0.00 0.01 | 2.88 2.88", "C1 | 0.00 -2.71 -0.96 | 0.00 -0.06 0.00 | 0.00 0.01 | -2.55 -2.67", "C2 | 0.00 -0.96 1.64 | 0.00 0.00 0.05 | 0.00 -0.01 | -2.37 -2.53", "C3 | 1.64 -0.02 -1.01 | 0.03 0.03 -0.02 | 0.00 -0.01 | -2.41 -2.54", "C4 | -1.64 -0.02 -1.01 | -0.03 0.03 -0.02 | 0.00 -0.01 | -2.41 -2.54", "C5 | -1.60 1.81 1.62 | 0.00 -0.01 0.00 | 0.00 0.00 | -2.79 -2.79", "C6 | 1.60 1.81 1.62 | 0.00 0.00 0.00 | 0.00 0.00 | -2.79 -2.79", "C7 | 0.00 2.75 -1.01 | 0.00 0.00 0.00 | 0.00 0.00 | -2.81 -2.82", "Si3 | -1.57 0.01 2.22 | 0.02 -0.02 0.00 | 0.00 0.01 | 2.83 2.83", "Si4 | 1.57 0.01 2.22 | -0.02 -0.02 0.00 | 0.00 0.00 | 2.83 2.83"]}, "curves_in_HSE06": {"columns": "x | Q in u½Å | the cell's energy in eV above its own minimum, of V_Si–F_i(0) | of V_Si–F_i(-1). Brackets mark a point that the curve leaves out, as one charge's electrons are changing their state there or before it, and a dash one that wasn't obtained.", "points": ["-3.18 | -1.86 | 2.610 | (4.375)", "-2.36 | -1.38 | 1.408 | 2.839", "-0.77 | -0.45 | 0.143 | 0.772", "0.00 | 0.00 | 0.000 | 0.246", "0.25 | 0.15 | 0.015 | 0.138", "0.50 | 0.29 | 0.059 | 0.061", "0.75 | 0.44 | 0.133 | 0.015", "1.00 | 0.58 | 0.235 | 0.000", "1.76 | 1.03 | 0.715 | 0.139", "2.58 | 1.51 | 1.517 | 0.597", "3.42 | 2.00 | 2.637 | 1.397", "4.32 | 2.52 | 4.135 | 2.596"]}, "host_crystal": {"primitive_cell_Å": ["3.0779 0.0000 0.0000", "-1.5390 2.6655 0.0000", "0.0000 0.0000 10.0772"], "supercell_matrix": [[0, 4, 0], [2, -1, -1], [-5, -2, 0]], "nearest_image_Å": 12.3, "means_over_directions_in_r²SCAN": {"optical_permittivity": 6.64, "static_permittivity": 10.0, "mean_longitudinal_optical_phonon_meV": 121}, "masses_of_one_band_and_valley_in_HSE06": {"electron": {"density_of_states": 0.35, "harmonic_mean": 0.34}, "hole": {"density_of_states": 1.6, "harmonic_mean": 0.68}}}, "run_times": ["HSE06 relaxation and search for lower electronic states in our DFT code, 3 runs (161 atoms): 28 to 45 s each on one H100.", "HSE06 in our DFT code: both charges' relaxations, the points of both curves, and the searches for lower electronic states (161 atoms): 294 s on one H100.", "HSE06 relaxation of the perfect supercell, and band edges in the primitive cell, in our DFT code (160 atoms): 17 s on one H200.", "HSE06 electron–phonon couplings with the band edges in our DFT code (161 atoms): 195 s on one H100.", "DD-r²SCAN in our DFT code: both charges' relaxations, the points of both curves, and the searches for lower electronic states (161 atoms): 358 s on one H100.", "DD-r²SCAN relaxation of the perfect supercell, and band edges in the primitive cell, in our DFT code (160 atoms): 17 s on one H200.", "HISS in our DFT code: both charges' relaxations, the points of both curves, and the searches for lower electronic states (161 atoms): 382 s on one H100.", "HISS relaxation of the perfect supercell, and band edges in the primitive cell, in our DFT code (160 atoms): 24 s on one H200.", "r²SCAN in our DFT code: both charges' relaxations, the points of both curves, and the searches for lower electronic states (161 atoms): 1,937 s on 32 vCPUs (AMD EPYC 9755).", "r²SCAN relaxation of the perfect supercell, and band edges in the primitive cell, in our DFT code (160 atoms): 28 s on 32 vCPUs (AMD EPYC)."]}